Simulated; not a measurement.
{"formula": "NaBa4Sb3O12", "space_group": "Im-3m", "property": "relaxed structure and ground state", "method": {"name": "r²SCAN0", "program": "dft", "in_general": "The crystal is relaxed with density functional theory in a plane-wave PAW code, using r²SCAN0, a hybrid of r²SCAN with a quarter of exact exchange, with spin. DFT starts from a learned potential's guess (PET-MAD or PET-OMat) where that lies near the starting structure, and from the starting structure too where the guess goes far. A few collinear magnetic orders are tried wherever a moment survives, and the relaxation keeps the starting symmetry unless such an order lowers it. All this is at 0 K, for perfectly ordered crystals, without zero-point energy, spin–orbit coupling, a Hubbard U or long-range dispersion forces. Here r²SCAN relaxes each crystal first and searches its magnetic orders. r²SCAN0 then relaxes it again on a coarser k-mesh, and its energy is corrected to the usual mesh by the change that r²SCAN shows between the two. In HSE06, where we tested it, that leaves an error of about 2 meV per atom in an insulator, and up to 20 in a metal. Where both functionals give a crystal no moments and a gap of over 0.15 eV, and r²SCAN shows that the coarser mesh displaces its structure, that is corrected in the same way."}, "values": {"volume_Å3_per_atom": 13.97, "density_g_per_cm3": 6.71, "formation_energy_eV_per_atom": -2.374, "band_gap_eV": 5.06, "magnetic_order": "none"}, "structure": {"cell": {"a": 8.237}, "sites": [["Na", "2a", 0, 0, 0], ["Ba", "8c", 0.25, 0.25, 0.25], ["Sb", "6b", 0, 0.5, 0.5], ["O", "12d", 0.25, 0, 0.5], ["O", "12e", 0.2732, 0, 0]], "relaxed_in": "r²SCAN0", "starting_structure": "a measured one from the Crystallography Open Database", "before_relaxation": {"space_group": "Im-3m", "cell": {"a": 8.279}, "sites": [["Na", "2a", 0, 0, 0], ["Ba", "8c", 0.25, 0.25, 0.25], ["Sb", "6b", 0, 0.5, 0.5], ["O", "12d", 0.25, 0, 0.5], ["O", "12e", 0.2714, 0, 0]]}}, "measured": ["Measured at 298 K: a = 8.279 Å (Reis and Jacobson, Acta Crystallographica C, 1993; COD 2001366). The relaxed volume is 1.5% smaller. In the measured cell, the relaxed fractional coordinates put every atom within 0.02 Å of its measured place."], "notes_on_the_results": {"notes": ["Relaxed NaBa₄Sb₃O₁₂: space group Im-3m, 20 atoms in the primitive cell, 13.97 Å³ per atom, 6.71 g/cm³", "Neighbours: Na has 6 O at 2.25 Å [NaO₆ octahedron]. Ba has 12 O (6 at 2.91 and 6 at 2.92 Å) [BaO₁₂ cuboctahedron]. Sb has 6 O (2 at 1.87 and 4 at 2.06 Å). O1 has 2 Sb at 2.06 Å (180° apart) and 4 Ba at 2.91 Å. O2 has 1 Sb at 1.87 Å, 1 Na at 2.25 Å and 4 Ba at 2.92 Å. The shortest Na–Ba distance is 3.57 Å and Ba–Sb 3.57 Å.", "Formation energy: −2.374 eV per atom, from bcc Na (space group Im-3m), bcc Ba (space group Im-3m), rhombohedral Sb (space group R-3m) and O₂ molecules.", "Magnetism: no moments.", "r²SCAN had relaxed the crystal to 14.30 Å³ per atom.", "Band gap (r²SCAN0): 5.06 eV. Whether it is direct is left open, since the calculated cell is nearly 4 copies of a smaller one, whose bands it folds together. On this structure r²SCAN's gap is 2.86 eV."]}, "run_times": {"this_calculation": ["r²SCAN single point, 4 runs (20 atoms): from 5 s (3×3×3 k-mesh) to 21 s (32 k-points, spin-polarised) on 4 vCPUs, summing to 52 s.", "r²SCAN relaxation (20 atoms, 32 k-points, 4 steps): 35 s on 4 vCPUs (Intel Xeon).", "r²SCAN0 relaxation (20 atoms, 3×3×3 k-mesh, 5 steps): 3.5 min on 16 vCPUs (Intel Xeon).", "r²SCAN single point with band energies, 2 runs (20 atoms, 32 k-points): 9 s (bands at 4 k-points) and 10 s (bands at 19 k-points) on 4 vCPUs (Intel Xeon).", "r²SCAN0 single point (20 atoms, 32 k-points): 49 s on 16 vCPUs (Intel Xeon).", "Together these used 77 vCPU-minutes."]}}